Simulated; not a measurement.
{"formula": "CaRu2As2", "space_group": "I4/mmm", "property": "surface energy and work function", "of": {"face": "(0 0 1)", "termination": "half a plane of Ca, with As at 1.39 Å beneath it as cut"}, "method": {"name": "r²SCAN on a slab", "program": "dft", "known_error": "In our r²SCAN tests, work functions were 0.2 eV too low on average and up to 0.7 (37 faces of 16 crystals), and five elements' mean surface energies within 21% of measurement; compounds' are untested."}, "notes": ["The surface stress is rough: in our test on one face of a metal, it went from 0.8 to 1.9 N/m with the mesh and the thickness.", "The cut leaves half of one plane on each side, and a face that ends in a whole plane can have very different values.", "The cut breaks 22.9 Ca–As (3.26 Å) and 5.7 As–As (2.77 Å) bonds per nm², for the two new faces together.", "The slab is bare and stoichiometric. A learned potential (PET-OMat) chose its cut and starting positions, from which r²SCAN relaxed it. A reconstruction may have been missed, and no other thickness was tried."], "values": {"surface_energy_J_per_m2": 0.73, "work_function_eV": 2.0, "tensile_surface_stress_averaged_over_directions_N_per_m": 1.3, "outer_atoms_move_out_from_slab_middle_A": {"Ca": -0.43}}, "structure": {"cell": {"a": 4.179, "c": 10.365}, "sites": [["Ca", "2a", 0, 0, 0], ["Ru", "4d", 0, 0.5, 0.25], ["As", "4e", 0, 0, 0.3664]], "relaxed_in": "r²SCAN", "starting_structure": "a calculated one from the Materials Project", "slab": {"atoms": 30, "thickness_A": 15.5, "surface_cell": {"a": 5.91, "b": 5.91, "gamma": 90.0}}}, "ground_state": {"method": "r²SCAN", "program": "dft", "energy_above_hull_meV_per_atom": 0, "magnetic_order": "none"}, "notes_on_the_results": {"notes": ["Another cut of this face gives 0.81 J/m², as the mean of its two sides."]}, "run_times": {"this_property": ["The learned potential PET-OMat, first guess at the structure, which DFT may not use (5 atoms): 9 s on 4 vCPUs (AMD EPYC).", "The learned potential PET-OMat, screening and relaxations of candidate slabs, 3 runs (at most 112 atoms): from 28 s (1 face) to 1.9 min (12 faces) on 16 vCPUs, summing to 3.1 min.", "r²SCAN relaxation in a fixed cell, 5 runs (cell with vacuum): from 17 s (15 atoms, 81 k-points, 5 steps) to 75 s (40 atoms, 36 k-points, 5 steps) on 16 vCPUs (AMD EPYC), summing to 3.9 min.", "r²SCAN single point, 4 runs: from 16 s (5 atoms, 13×13×13 k-mesh) to 65 s (5 atoms, 2,275 k-points) on 4 vCPUs (AMD EPYC), summing to 2.8 min.", "r²SCAN single point, 6 runs: from 24 s (10 atoms, 1,300 k-points) to 79 s (40 atoms, 65 k-points, cell with vacuum) on 16 vCPUs (AMD EPYC), summing to 5.0 min.", "Together these used 3.4 vCPU-hours.", "These runs were for 5 cuts of its faces together."]}}